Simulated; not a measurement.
{"material": "amorphous Zr₀.₇Si₀.₃O₁.₄₅N₀.₃₆ on GaN", "family": "amorphous insulators on GaN and silicon carbide", "design": {"channel": "GaN", "host": "Zr", "guest": "Si", "share": 0.3, "nitrogen": 0.2}, "what": "one periodic stack of amorphous Zr₀.₇Si₀.₃O₁.₄₅N₀.₃₆ and GaN(0001), with two interfaces", "formula": "Ga120Zr28H18N136O65Si12", "method": "Quenched from the melt with the learned potential PET-MAD, and partly relaxed in r²SCAN with the channel's inner planes held. The barriers use this stack's line-up, HSE06 edges for the channel, and dielectric-dependent PBE0 edges for the vibrating glass. The channel is two mirrored halves, whose backs are capped with hydrogen and face each other across a gap.", "check_against_measurements": {"summary": "Barriers for holes were compared with 18 photoemission values from three groups, mostly of simple oxides on GaN. A change of insulator within one group's values was 0.63 eV off, against 1.03 eV for predicting no change, but among the metal oxides alone it was hardly better than predicting no change. Barriers for electrons failed the same check (1.6 eV off, no better than no change), and oxynitrides, the interface's own dipole and the other properties are unchecked.", "properties": {"barrier for holes": {"bar": "missed, with an error in a change of 0.63 eV, where 0.5 was allowed and predicting no change gives 1.03", "least_change_taken_as_resolved": "0.65 eV"}}, "failed": {"barrier for electrons": "an error in a change of 1.63 eV, against a bar of 0.50 and 1.60 for predicting no change"}}, "known_limit": "Against 12 measured cases on GaN and SiC, ten of this method's conduction edges were within about 0.8 eV, as often high as low. MgO's was about 3 eV too low, and that of an oxide of Al and Ti 1.5 eV too high. So a change in the barrier for electrons between insulators was no better than predicting none.", "caveats": ["By our own rule, a cell is partly crystallised if its cations' strongest Bragg peak is over half a perfect crystal's. Glassy ones have 0.15 to 0.4 of it, and some lie between.", "The hybrid's gaps of these glasses can miss those of real films by about 2 eV either way. Silica's is 9.9 eV against a measured 8.9 (Afanas'ev and Stesmans, 2000), and MgO's barriers on GaN are 2.3 eV for holes and 0.1 for electrons, against a measured 1.2 and 2.8 (Supardan and colleagues, 2019)."], "against_photoemission": "This very pair wasn't compared. In the check's ZrO₂ on GaN, the insulator's conduction edge over the channel's valence edge is 0.32 eV below one group's measured value, and the barrier for holes is 0.75 eV above one group's measured value. Nitrogen moves the valence edge, and this design may miss by another amount.", "quench_ps": 13.8, "partly_crystallised": false, "strongest_bragg_peak_of_the_cations": 0.269, "barriers_ev": {"electrons": 1.764, "holes": -0.187}, "r2scan_gap_at_one_k_point_ev": 1.746, "largest_force_left_ev_angstrom": 0.092, "structure_from_learned_potential": {"lattice_angstrom": [[9.567, 5.524, 0.0], [-9.567, 5.524, 0.0], [0.0, 0.0, 46.711]], "sites_fractional": [["Ga", 0.9979, 0.503, 0.5984], ["Ga", 0.1719, 0.8395, 0.6022], ["Ga", 0.001, 0.9967, 0.6013], ["Ga", 0.1615, 0.3257, 0.6021], ["Ga", 0.3293, 0.6655, 0.5982], ["Ga", 0.3348, 0.1682, 0.6005], ["Ga", 0.4975, 0.4987, 0.6008], ["Ga", 0.673, 0.8394, 0.6007], ["Ga", 0.501, 0.0019, 0.5996], ["Ga", 0.6698, 0.3366, 0.5999], ["Ga", 0.8342, 0.6681, 0.6007], ["Ga", 0.8339, 0.1665, 0.5982], ["N", 0.1652, 0.6706, 0.5868], ["N", 0.3358, 0.0035, 0.5862], ["N", 0.1679, 0.1659, 0.5872], ["N", 0.3278, 0.495, 0.587], ["N", 0.5001, 0.8336, 0.587], ["N", 0.5009, 0.3345, 0.5873], ["N", 0.6662, 0.6666, 0.5876], ["N", 0.8367, 0.0012, 0.5854], ["N", 0.6675, 0.1683, 0.5866], ["N", 0.8341, 0.5036, 0.5854], ["N", 0.0027, 0.8321, 0.5874], ["N", 0.0014, 0.3365, 0.5868], ["Ga", 0.1664, 0.668, 0.5448], ["Ga", 0.3333, 0.0003, 0.5449], ["Ga", 0.1667, 0.1665, 0.5453], ["Ga", 0.3323, 0.4985, 0.5451], ["Ga", 0.5007, 0.8337, 0.545], ["Ga", 0.4999, 0.3334, 0.5452], ["Ga", 0.6667, 0.6666, 0.5454], ["Ga", 0.8339, 0.9996, 0.5445], ["Ga", 0.6667, 0.1669, 0.5447], ["Ga", 0.8334, 0.5009, 0.5443], ["Ga", 0.0006, 0.8333, 0.5455], ["Ga", 0.001, 0.3339, 0.5448], ["N", 0.0, 0.5, 0.5314], ["N", 0.1667, 0.8333, 0.5314], ["N", 0.0, 0.0, 0.5314], ["N", 0.1667, 0.3333, 0.5314], ["N", 0.3333, 0.6667, 0.5314], ["N", 0.3333, 0.1667, 0.5314], ["N", 0.5, 0.5, 0.5314], ["N", 0.6667, 0.8333, 0.5314], ["N", 0.5, 0.0, 0.5314], ["N", 0.6667, 0.3333, 0.5314], ["N", 0.8333, 0.6667, 0.5314], ["N", 0.8333, 0.1667, 0.5314], ["Ga", 0.0, 0.5, 0.4895], ["Ga", 0.1667, 0.8333, 0.4895], ["Ga", 0.0, 0.0, 0.4895], ["Ga", 0.1667, 0.3333, 0.4895], ["Ga", 0.3333, 0.6667, 0.4895], ["Ga", 0.3333, 0.1667, 0.4895], ["Ga", 0.5, 0.5, 0.4895], ["Ga", 0.6667, 0.8333, 0.4895], ["Ga", 0.5, 0.0, 0.4895], ["Ga", 0.6667, 0.3333, 0.4895], ["Ga", 0.8333, 0.6667, 0.4895], ["Ga", 0.8333, 0.1667, 0.4895], ["N", 0.1667, 0.6667, 0.4758], ["N", 0.3333, 1.0, 0.4758], ["N", 0.1667, 0.1667, 0.4758], ["N", 0.3333, 0.5, 0.4758], ["N", 0.5, 0.8333, 0.4758], ["N", 0.5, 0.3333, 0.4758], ["N", 0.6667, 0.6667, 0.4758], ["N", 0.8333, 1.0, 0.4758], ["N", 0.6667, 0.1667, 0.4758], ["N", 0.8333, 0.5, 0.4758], ["N", 0.0, 0.8333, 0.4758], ["N", 1.0, 0.3333, 0.4758], ["Ga", 0.1667, 0.6667, 0.4339], ["Ga", 0.3333, 1.0, 0.4339], ["Ga", 0.1667, 0.1667, 0.4339], ["Ga", 0.3333, 0.5, 0.4339], ["Ga", 0.5, 0.8333, 0.4339], ["Ga", 0.5, 0.3333, 0.4339], ["Ga", 0.6667, 0.6667, 0.4339], ["Ga", 0.8333, 1.0, 0.4339], ["Ga", 0.6667, 0.1667, 0.4339], ["Ga", 0.8333, 0.5, 0.4339], ["Ga", 0.0, 0.8333, 0.4339], ["Ga", 1.0, 0.3333, 0.4339], ["N", 0.0, 0.5, 0.4202], ["N", 0.1667, 0.8333, 0.4202], ["N", 0.0, 0.0, 0.4202], ["N", 0.1667, 0.3333, 0.4202], ["N", 0.3333, 0.6667, 0.4202], ["N", 0.3333, 0.1667, 0.4202], ["N", 0.5, 0.5, 0.4202], ["N", 0.6667, 0.8333, 0.4202], ["N", 0.5, 0.0, 0.4202], ["N", 0.6667, 0.3333, 0.4202], ["N", 0.8333, 0.6667, 0.4202], ["N", 0.8333, 0.1667, 0.4202], ["Ga", 0.0, 0.5, 0.3783], ["Ga", 0.1667, 0.8333, 0.3783], ["Ga", 0.0, 0.0, 0.3783], ["Ga", 0.1667, 0.3333, 0.3783], ["Ga", 0.3333, 0.6667, 0.3783], ["Ga", 0.3333, 0.1667, 0.3783], ["Ga", 0.5, 0.5, 0.3783], ["Ga", 0.6667, 0.8333, 0.3783], ["Ga", 0.5, 0.0, 0.3783], ["Ga", 0.6667, 0.3333, 0.3783], ["Ga", 0.8333, 0.6667, 0.3783], ["Ga", 0.8333, 0.1667, 0.3783], ["N", 0.1667, 0.6667, 0.3646], ["N", 0.3333, 1.0, 0.3646], ["N", 0.1667, 0.1667, 0.3646], ["N", 0.3333, 0.5, 0.3646], ["N", 0.5, 0.8333, 0.3646], ["N", 0.5, 0.3333, 0.3646], ["N", 0.6667, 0.6667, 0.3646], ["N", 0.8333, 1.0, 0.3646], ["N", 0.6667, 0.1667, 0.3646], ["N", 0.8333, 0.5, 0.3646], ["N", 0.0, 0.8333, 0.3646], ["N", 1.0, 0.3333, 0.3646], ["H", 0.3333, 1.0, 0.3427], ["H", 0.1667, 0.1667, 0.3427], ["H", 0.3333, 0.5, 0.3427], ["H", 0.5, 0.8333, 0.3427], ["H", 0.6667, 0.6667, 0.3427], ["H", 0.6667, 0.1667, 0.3427], ["H", 0.8333, 0.5, 0.3427], ["H", 0.0, 0.8333, 0.3427], ["H", 1.0, 0.3333, 0.3427], ["Ga", 0.9987, 0.5018, 0.9991], ["Ga", 0.1722, 0.8326, 0.0033], ["Ga", 0.0011, 0.001, 0.0048], ["Ga", 0.1653, 0.3323, 0.9962], ["Ga", 0.3361, 0.6689, 0.9983], ["Ga", 0.328, 0.1592, 0.9991], ["Ga", 0.4949, 0.4934, 0.0001], ["Ga", 0.6613, 0.8302, 0.0048], ["Ga", 0.5017, 0.0014, 0.0002], ["Ga", 0.664, 0.3352, 0.0037], ["Ga", 0.8314, 0.6706, 0.999], ["Ga", 0.8359, 0.1668, 0.9994], ["N", 0.1682, 0.6629, 0.0142], ["N", 0.3376, 0.0007, 0.0149], ["N", 0.1667, 0.1709, 0.0137], ["N", 0.3293, 0.4982, 0.0121], ["N", 0.4971, 0.8334, 0.0151], ["N", 0.4917, 0.3268, 0.0145], ["N", 0.6618, 0.6621, 0.0146], ["N", 0.8313, 0.0004, 0.0146], ["N", 0.6711, 0.1683, 0.0139], ["N", 0.834, 0.5056, 0.0135], ["N", 0.001, 0.8321, 0.0144], ["N", 0.0008, 0.3338, 0.012], ["Ga", 0.1673, 0.6654, 0.0556], ["Ga", 0.3346, 0.001, 0.0561], ["Ga", 0.1683, 0.1693, 0.0556], ["Ga", 0.3322, 0.4997, 0.0546], ["Ga", 0.4981, 0.8329, 0.0563], ["Ga", 0.498, 0.3323, 0.0559], ["Ga", 0.666, 0.6649, 0.0561], ["Ga", 0.833, 0.0011, 0.0566], ["Ga", 0.6674, 0.1662, 0.0558], ["Ga", 0.8347, 0.5017, 0.0555], ["Ga", 0.9998, 0.832, 0.0562], ["Ga", 0.001, 0.3337, 0.0546], ["N", 0.0, 0.5, 0.0693], ["N", 0.1667, 0.8333, 0.0693], ["N", 0.0, 0.0, 0.0693], ["N", 0.1667, 0.3333, 0.0693], ["N", 0.3333, 0.6667, 0.0693], ["N", 0.3333, 0.1667, 0.0693], ["N", 0.5, 0.5, 0.0693], ["N", 0.6667, 0.8333, 0.0693], ["N", 0.5, 0.0, 0.0693], ["N", 0.6667, 0.3333, 0.0693], ["N", 0.8333, 0.6667, 0.0693], ["N", 0.8333, 0.1667, 0.0693], ["Ga", 0.0, 0.5, 0.1112], ["Ga", 0.1667, 0.8333, 0.1112], ["Ga", 0.0, 0.0, 0.1112], ["Ga", 0.1667, 0.3333, 0.1112], ["Ga", 0.3333, 0.6667, 0.1112], ["Ga", 0.3333, 0.1667, 0.1112], ["Ga", 0.5, 0.5, 0.1112], ["Ga", 0.6667, 0.8333, 0.1112], ["Ga", 0.5, 0.0, 0.1112], ["Ga", 0.6667, 0.3333, 0.1112], ["Ga", 0.8333, 0.6667, 0.1112], ["Ga", 0.8333, 0.1667, 0.1112], ["N", 0.1667, 0.6667, 0.1249], ["N", 0.3333, 1.0, 0.1249], ["N", 0.1667, 0.1667, 0.1249], ["N", 0.3333, 0.5, 0.1249], ["N", 0.5, 0.8333, 0.1249], ["N", 0.5, 0.3333, 0.1249], ["N", 0.6667, 0.6667, 0.1249], ["N", 0.8333, 1.0, 0.1249], ["N", 0.6667, 0.1667, 0.1249], ["N", 0.8333, 0.5, 0.1249], ["N", 0.0, 0.8333, 0.1249], ["N", 1.0, 0.3333, 0.1249], ["Ga", 0.1667, 0.6667, 0.1668], ["Ga", 0.3333, 1.0, 0.1668], ["Ga", 0.1667, 0.1667, 0.1668], ["Ga", 0.3333, 0.5, 0.1668], ["Ga", 0.5, 0.8333, 0.1668], ["Ga", 0.5, 0.3333, 0.1668], ["Ga", 0.6667, 0.6667, 0.1668], ["Ga", 0.8333, 1.0, 0.1668], ["Ga", 0.6667, 0.1667, 0.1668], ["Ga", 0.8333, 0.5, 0.1668], ["Ga", 0.0, 0.8333, 0.1668], ["Ga", 1.0, 0.3333, 0.1668], ["N", 0.0, 0.5, 0.1805], ["N", 0.1667, 0.8333, 0.1805], ["N", 0.0, 0.0, 0.1805], ["N", 0.1667, 0.3333, 0.1805], ["N", 0.3333, 0.6667, 0.1805], ["N", 0.3333, 0.1667, 0.1805], ["N", 0.5, 0.5, 0.1805], ["N", 0.6667, 0.8333, 0.1805], ["N", 0.5, 0.0, 0.1805], ["N", 0.6667, 0.3333, 0.1805], ["N", 0.8333, 0.6667, 0.1805], ["N", 0.8333, 0.1667, 0.1805], ["Ga", 0.0, 0.5, 0.2224], ["Ga", 0.1667, 0.8333, 0.2224], ["Ga", 0.0, 0.0, 0.2224], ["Ga", 0.1667, 0.3333, 0.2224], ["Ga", 0.3333, 0.6667, 0.2224], ["Ga", 0.3333, 0.1667, 0.2224], ["Ga", 0.5, 0.5, 0.2224], ["Ga", 0.6667, 0.8333, 0.2224], ["Ga", 0.5, 0.0, 0.2224], ["Ga", 0.6667, 0.3333, 0.2224], ["Ga", 0.8333, 0.6667, 0.2224], ["Ga", 0.8333, 0.1667, 0.2224], ["N", 0.1667, 0.6667, 0.2361], ["N", 0.3333, 1.0, 0.2361], ["N", 0.1667, 0.1667, 0.2361], ["N", 0.3333, 0.5, 0.2361], ["N", 0.5, 0.8333, 0.2361], ["N", 0.5, 0.3333, 0.2361], ["N", 0.6667, 0.6667, 0.2361], ["N", 0.8333, 1.0, 0.2361], ["N", 0.6667, 0.1667, 0.2361], ["N", 0.8333, 0.5, 0.2361], ["N", 0.0, 0.8333, 0.2361], ["N", 1.0, 0.3333, 0.2361], ["H", 0.3333, 1.0, 0.2579], ["H", 0.1667, 0.1667, 0.2579], ["H", 0.3333, 0.5, 0.2579], ["H", 0.5, 0.8333, 0.2579], ["H", 0.6667, 0.6667, 0.2579], ["H", 0.6667, 0.1667, 0.2579], ["H", 0.8333, 0.5, 0.2579], ["H", 0.0, 0.8333, 0.2579], ["H", 1.0, 0.3333, 0.2579], ["O", 0.1952, 0.7995, 0.7578], ["O", 0.9869, 0.5115, 0.6399], ["Zr", 0.801, 0.1558, 0.8462], ["O", 0.9933, 0.3094, 0.8361], ["N", 0.6683, 0.7518, 0.7964], ["Zr", 0.5262, 0.1954, 0.7098], ["Zr", 0.4824, 0.7193, 0.7249], ["O", 0.1781, 0.8241, 0.9639], ["O", 0.0151, 0.5861, 0.735], ["O", 0.5135, 0.8408, 0.6873], ["Zr", 0.5068, 0.913, 0.8702], ["N", 0.8628, 0.0397, 0.6831], ["O", 0.6601, 0.338, 0.8621], ["O", 0.3217, 0.9995, 0.8235], ["Zr", 0.6753, 0.0258, 0.6692], ["Zr", 0.1193, 0.9426, 0.9409], ["Si", 0.4854, 0.0967, 0.8162], ["Zr", 0.3532, 0.331, 0.673], ["O", 0.1619, 0.3251, 0.955], ["O", 0.4665, 0.4939, 0.6401], ["N", 0.1225, 0.2926, 0.6445], ["O", 0.4851, 0.4696, 0.9608], ["N", 0.8092, 0.7006, 0.9589], ["O", 0.4473, 0.2666, 0.9016], ["O", 0.8802, 0.7554, 0.7081], ["O", 0.0851, 0.8614, 0.8547], ["Si", 0.8383, 0.5074, 0.6517], ["N", 0.5608, 0.5954, 0.7413], ["Zr", 0.9897, 0.1589, 0.9268], ["O", 0.4775, 0.8346, 0.8235], ["O", 0.5483, 0.0725, 0.7873], ["N", 0.2333, 0.2577, 0.71], ["Zr", 0.6798, 0.5585, 0.7117], ["O", 0.5707, 0.8726, 0.7515], ["Zr", 0.0086, 0.7815, 0.7445], ["O", 0.1163, 0.5479, 0.7843], ["O", 0.3337, 0.9275, 0.8758], ["O", 0.6541, 0.3327, 0.9648], ["O", 0.2183, 0.8803, 0.6405], ["O", 0.1016, 0.9849, 0.7437], ["O", 0.9692, 0.3246, 0.7467], ["Zr", 0.242, 0.1781, 0.748], ["O", 0.5845, 0.0911, 0.8426], ["Zr", 0.6801, 0.7779, 0.8915], ["Si", 0.9668, 0.1275, 0.6531], ["Si", 0.2844, 0.2166, 0.8921], ["N", 0.6522, 0.5135, 0.791], ["O", 0.9499, 0.2394, 0.8938], ["N", 0.3665, 0.6949, 0.9573], ["O", 0.7262, 0.9768, 0.8671], ["Zr", 0.6796, 0.1929, 0.9425], ["O", 0.0076, 0.5188, 0.9599], ["O", 0.5539, 0.8637, 0.9139], ["Zr", 0.6441, 0.3144, 0.7736], ["Zr", 0.4177, 0.6213, 0.8299], ["O", 0.8441, 0.6549, 0.6413], ["O", 0.4067, 0.5375, 0.7909], ["O", 0.7073, 0.3731, 0.6377], ["Zr", 0.0994, 0.4445, 0.8741], ["O", 0.773, 0.655, 0.898], ["O", 0.3472, 0.1621, 0.6414], ["O", 0.6005, 0.1329, 0.9007], ["O", 0.9691, 0.9816, 0.9645], ["Zr", 0.1671, 0.393, 0.7269], ["Zr", 0.146, 0.4765, 0.66], ["Si", 0.8139, 0.8538, 0.95], ["Zr", 0.9387, 0.6839, 0.8722], ["O", 0.6322, 0.6869, 0.6874], ["N", 0.9873, 0.9935, 0.6409], ["N", 0.2764, 0.6068, 0.737], ["O", 0.5432, 0.608, 0.9166], ["O", 0.3737, 0.0387, 0.6869], ["N", 0.2109, 0.5563, 0.9094], ["O", 0.4725, 0.4878, 0.8481], ["Zr", 0.3317, 0.4978, 0.9306], ["O", 0.842, 0.1545, 0.6377], ["O", 0.4456, 0.2175, 0.7492], ["O", 0.0748, 0.7756, 0.9131], ["O", 0.1531, 0.1039, 0.9127], ["O", 0.9799, 0.5307, 0.8739], ["O", 0.6849, 0.2231, 0.7398], ["Zr", 0.623, 0.9213, 0.7919], ["O", 0.231, 0.5486, 0.8436], ["O", 0.8034, 0.0837, 0.8081], ["O", 0.748, 0.4687, 0.7407], ["N", 0.5287, 0.3658, 0.6926], ["Si", 0.2469, 0.9755, 0.8547], ["N", 0.8463, 0.9333, 0.918], ["Zr", 0.9951, 0.3489, 0.7909], ["O", 0.3201, 0.5097, 0.6849], ["Si", 0.1613, 0.6406, 0.7544], ["O", 0.8336, 0.5, 0.686], ["O", 0.517, 0.2567, 0.812], ["O", 0.6644, 0.8435, 0.9633], ["Si", 0.5175, 0.8488, 0.9479], ["O", 0.3077, 0.6463, 0.6381], ["Si", 0.3532, 0.0191, 0.6526], ["Zr", 0.6607, 0.5261, 0.9356], ["O", 0.2664, 0.13, 0.8629], ["O", 0.2667, 0.095, 0.9628], ["O", 0.8487, 0.177, 0.9568], ["Si", 0.7823, 0.687, 0.803], ["O", 0.4977, 0.0227, 0.6397], ["N", 0.8013, 0.653, 0.8379], ["O", 0.2612, 0.3496, 0.895], ["O", 0.5069, 0.729, 0.8685], ["Si", 0.5962, 0.2751, 0.8924], ["Zr", 0.1479, 0.6617, 0.9357], ["Zr", 0.6128, 0.4505, 0.8351], ["O", 0.1673, 0.2934, 0.7657], ["Si", 0.5605, 0.5926, 0.7773], ["O", 0.6926, 0.1958, 0.6884], ["Zr", 0.8594, 0.3816, 0.7193], ["Zr", 0.4962, 0.6838, 0.6575], ["N", 0.6718, 0.8453, 0.6409], ["Zr", 0.8403, 0.848, 0.6703], ["O", 0.0327, 0.3993, 0.6947], ["O", 0.8157, 0.3438, 0.7956], ["O", 0.7065, 0.3818, 0.9159], ["O", 0.9145, 0.7512, 0.7816], ["N", 0.5352, 0.0027, 0.9602]]}, "structure_after_r2scan": {"lattice_angstrom": [[9.567, 5.524, 0.0], [-9.567, 5.524, 0.0], [0.0, 0.0, 46.711]], "sites_fractional": [["Ga", 0.9971, 0.5029, 0.5986], ["Ga", 0.1711, 0.8392, 0.6021], ["Ga", 1.0, 0.9961, 0.6015], ["Ga", 0.1606, 0.3249, 0.6024], ["Ga", 0.3287, 0.6651, 0.5985], ["Ga", 0.3341, 0.168, 0.6006], ["Ga", 0.4968, 0.4982, 0.601], ["Ga", 0.672, 0.8392, 0.601], ["Ga", 0.5, 0.0017, 0.5997], ["Ga", 0.6691, 0.3365, 0.6], ["Ga", 0.8337, 0.6679, 0.6007], ["Ga", 0.8331, 0.1661, 0.5983], ["N", 0.1647, 0.6704, 0.5869], ["N", 0.3352, 0.0036, 0.5862], ["N", 0.1672, 0.1654, 0.5873], ["N", 0.3272, 0.4947, 0.5871], ["N", 0.4989, 0.8335, 0.5871], ["N", 0.5004, 0.3342, 0.5873], ["N", 0.6656, 0.6663, 0.5876], ["N", 0.836, 0.0011, 0.5854], ["N", 0.6668, 0.1681, 0.5867], ["N", 0.8336, 0.5034, 0.5854], ["N", 0.0021, 0.8318, 0.5874], ["N", 0.0007, 0.3364, 0.5869], ["Ga", 0.1663, 0.668, 0.545], ["Ga", 0.3333, 0.0005, 0.545], ["Ga", 0.1665, 0.1665, 0.5455], ["Ga", 0.3321, 0.4983, 0.5454], ["Ga", 0.5005, 0.8338, 0.5452], ["Ga", 0.4998, 0.3334, 0.5454], ["Ga", 0.6666, 0.6666, 0.5456], ["Ga", 0.8338, 0.9995, 0.5447], ["Ga", 0.6666, 0.1669, 0.5449], ["Ga", 0.8333, 0.5009, 0.5444], ["Ga", 0.0005, 0.8333, 0.5456], ["Ga", 0.0009, 0.3339, 0.545], ["N", 0.0, 0.5, 0.5314], ["N", 0.1667, 0.8333, 0.5314], ["N", 0.0, 0.0, 0.5314], ["N", 0.1667, 0.3333, 0.5314], ["N", 0.3333, 0.6667, 0.5314], ["N", 0.3333, 0.1667, 0.5314], ["N", 0.5, 0.5, 0.5314], ["N", 0.6667, 0.8333, 0.5314], ["N", 0.5, 0.0, 0.5314], ["N", 0.6667, 0.3333, 0.5314], ["N", 0.8333, 0.6667, 0.5314], ["N", 0.8333, 0.1667, 0.5314], ["Ga", 0.0, 0.5, 0.4895], ["Ga", 0.1667, 0.8333, 0.4895], ["Ga", 0.0, 0.0, 0.4895], ["Ga", 0.1667, 0.3333, 0.4895], ["Ga", 0.3333, 0.6667, 0.4895], ["Ga", 0.3333, 0.1667, 0.4895], ["Ga", 0.5, 0.5, 0.4895], ["Ga", 0.6667, 0.8333, 0.4895], ["Ga", 0.5, 0.0, 0.4895], ["Ga", 0.6667, 0.3333, 0.4895], ["Ga", 0.8333, 0.6667, 0.4895], ["Ga", 0.8333, 0.1667, 0.4895], ["N", 0.1667, 0.6667, 0.4758], ["N", 0.3333, 1.0, 0.4758], ["N", 0.1667, 0.1667, 0.4758], ["N", 0.3333, 0.5, 0.4758], ["N", 0.5, 0.8333, 0.4758], ["N", 0.5, 0.3333, 0.4758], ["N", 0.6667, 0.6667, 0.4758], ["N", 0.8333, 1.0, 0.4758], ["N", 0.6667, 0.1667, 0.4758], ["N", 0.8333, 0.5, 0.4758], ["N", 0.0, 0.8333, 0.4758], ["N", 1.0, 0.3333, 0.4758], ["Ga", 0.1667, 0.6667, 0.4339], ["Ga", 0.3333, 1.0, 0.4339], ["Ga", 0.1667, 0.1667, 0.4339], ["Ga", 0.3333, 0.5, 0.4339], ["Ga", 0.5, 0.8333, 0.4339], ["Ga", 0.5, 0.3333, 0.4339], ["Ga", 0.6667, 0.6667, 0.4339], ["Ga", 0.8333, 1.0, 0.4339], ["Ga", 0.6667, 0.1667, 0.4339], ["Ga", 0.8333, 0.5, 0.4339], ["Ga", 0.0, 0.8333, 0.4339], ["Ga", 1.0, 0.3333, 0.4339], ["N", 0.0, 0.5, 0.4202], ["N", 0.1667, 0.8333, 0.4202], ["N", 0.0, 0.0, 0.4202], ["N", 0.1667, 0.3333, 0.4202], ["N", 0.3333, 0.6667, 0.4202], ["N", 0.3333, 0.1667, 0.4202], ["N", 0.5, 0.5, 0.4202], ["N", 0.6667, 0.8333, 0.4202], ["N", 0.5, 0.0, 0.4202], ["N", 0.6667, 0.3333, 0.4202], ["N", 0.8333, 0.6667, 0.4202], ["N", 0.8333, 0.1667, 0.4202], ["Ga", 0.0, 0.5, 0.3783], ["Ga", 0.1667, 0.8333, 0.3783], ["Ga", 0.0, 0.0, 0.3783], ["Ga", 0.1667, 0.3333, 0.3783], ["Ga", 0.3333, 0.6667, 0.3783], ["Ga", 0.3333, 0.1667, 0.3783], ["Ga", 0.5, 0.5, 0.3783], ["Ga", 0.6667, 0.8333, 0.3783], ["Ga", 0.5, 0.0, 0.3783], ["Ga", 0.6667, 0.3333, 0.3783], ["Ga", 0.8333, 0.6667, 0.3783], ["Ga", 0.8333, 0.1667, 0.3783], ["N", 0.1667, 0.6667, 0.3646], ["N", 0.3333, 1.0, 0.3646], ["N", 0.1667, 0.1667, 0.3646], ["N", 0.3333, 0.5, 0.3646], ["N", 0.5, 0.8333, 0.3646], ["N", 0.5, 0.3333, 0.3646], ["N", 0.6667, 0.6667, 0.3646], ["N", 0.8333, 1.0, 0.3646], ["N", 0.6667, 0.1667, 0.3646], ["N", 0.8333, 0.5, 0.3646], ["N", 0.0, 0.8333, 0.3646], ["N", 1.0, 0.3333, 0.3646], ["H", 0.3333, 1.0, 0.3427], ["H", 0.1667, 0.1667, 0.3427], ["H", 0.3333, 0.5, 0.3427], ["H", 0.5, 0.8333, 0.3427], ["H", 0.6667, 0.6667, 0.3427], ["H", 0.6667, 0.1667, 0.3427], ["H", 0.8333, 0.5, 0.3427], ["H", 0.0, 0.8333, 0.3427], ["H", 1.0, 0.3333, 0.3427], ["Ga", 1.0, 0.5015, 0.999], ["Ga", 0.1732, 0.8323, 0.003], ["Ga", 0.0019, 0.0013, 0.0046], ["Ga", 0.1665, 0.3321, 0.9961], ["Ga", 0.337, 0.6688, 0.9978], ["Ga", 0.328, 0.1582, 0.9986], ["Ga", 0.4965, 0.4934, 0.9999], ["Ga", 0.6619, 0.8299, 0.0045], ["Ga", 0.5028, 0.0007, 0.9997], ["Ga", 0.665, 0.3338, 0.0034], ["Ga", 0.8327, 0.6708, 0.9988], ["Ga", 0.8373, 0.1669, 0.9991], ["N", 0.1693, 0.6628, 0.0141], ["N", 0.3386, 0.0004, 0.0147], ["N", 0.1675, 0.1706, 0.0137], ["N", 0.3307, 0.4981, 0.012], ["N", 0.4979, 0.8328, 0.015], ["N", 0.4928, 0.3262, 0.0142], ["N", 0.663, 0.6623, 0.0145], ["N", 0.8319, 0.0, 0.0146], ["N", 0.6721, 0.1674, 0.0139], ["N", 0.8349, 0.5053, 0.0134], ["N", 0.0023, 0.8325, 0.0144], ["N", 0.0019, 0.3336, 0.0121], ["Ga", 0.1675, 0.6654, 0.0555], ["Ga", 0.3349, 0.0011, 0.0559], ["Ga", 0.1685, 0.1693, 0.0554], ["Ga", 0.3323, 0.4997, 0.0543], ["Ga", 0.4981, 0.833, 0.0561], ["Ga", 0.498, 0.3321, 0.0556], ["Ga", 0.666, 0.6649, 0.0559], ["Ga", 0.8329, 0.0011, 0.0564], ["Ga", 0.6675, 0.166, 0.0556], ["Ga", 0.8347, 0.5017, 0.0553], ["Ga", 0.9999, 0.8321, 0.0561], ["Ga", 0.0011, 0.3336, 0.0545], ["N", 0.0, 0.5, 0.0693], ["N", 0.1667, 0.8333, 0.0693], ["N", 0.0, 0.0, 0.0693], ["N", 0.1667, 0.3333, 0.0693], ["N", 0.3333, 0.6667, 0.0693], ["N", 0.3333, 0.1667, 0.0693], ["N", 0.5, 0.5, 0.0693], ["N", 0.6667, 0.8333, 0.0693], ["N", 0.5, 0.0, 0.0693], ["N", 0.6667, 0.3333, 0.0693], ["N", 0.8333, 0.6667, 0.0693], ["N", 0.8333, 0.1667, 0.0693], ["Ga", 0.0, 0.5, 0.1112], ["Ga", 0.1667, 0.8333, 0.1112], ["Ga", 0.0, 0.0, 0.1112], ["Ga", 0.1667, 0.3333, 0.1112], ["Ga", 0.3333, 0.6667, 0.1112], ["Ga", 0.3333, 0.1667, 0.1112], ["Ga", 0.5, 0.5, 0.1112], ["Ga", 0.6667, 0.8333, 0.1112], ["Ga", 0.5, 0.0, 0.1112], ["Ga", 0.6667, 0.3333, 0.1112], ["Ga", 0.8333, 0.6667, 0.1112], ["Ga", 0.8333, 0.1667, 0.1112], ["N", 0.1667, 0.6667, 0.1249], ["N", 0.3333, 1.0, 0.1249], ["N", 0.1667, 0.1667, 0.1249], ["N", 0.3333, 0.5, 0.1249], ["N", 0.5, 0.8333, 0.1249], ["N", 0.5, 0.3333, 0.1249], ["N", 0.6667, 0.6667, 0.1249], ["N", 0.8333, 1.0, 0.1249], ["N", 0.6667, 0.1667, 0.1249], ["N", 0.8333, 0.5, 0.1249], ["N", 0.0, 0.8333, 0.1249], ["N", 1.0, 0.3333, 0.1249], ["Ga", 0.1667, 0.6667, 0.1668], ["Ga", 0.3333, 1.0, 0.1668], ["Ga", 0.1667, 0.1667, 0.1668], ["Ga", 0.3333, 0.5, 0.1668], ["Ga", 0.5, 0.8333, 0.1668], ["Ga", 0.5, 0.3333, 0.1668], ["Ga", 0.6667, 0.6667, 0.1668], ["Ga", 0.8333, 1.0, 0.1668], ["Ga", 0.6667, 0.1667, 0.1668], ["Ga", 0.8333, 0.5, 0.1668], ["Ga", 0.0, 0.8333, 0.1668], ["Ga", 1.0, 0.3333, 0.1668], ["N", 0.0, 0.5, 0.1805], ["N", 0.1667, 0.8333, 0.1805], ["N", 0.0, 0.0, 0.1805], ["N", 0.1667, 0.3333, 0.1805], ["N", 0.3333, 0.6667, 0.1805], ["N", 0.3333, 0.1667, 0.1805], ["N", 0.5, 0.5, 0.1805], ["N", 0.6667, 0.8333, 0.1805], ["N", 0.5, 0.0, 0.1805], ["N", 0.6667, 0.3333, 0.1805], ["N", 0.8333, 0.6667, 0.1805], ["N", 0.8333, 0.1667, 0.1805], ["Ga", 0.0, 0.5, 0.2224], ["Ga", 0.1667, 0.8333, 0.2224], ["Ga", 0.0, 0.0, 0.2224], ["Ga", 0.1667, 0.3333, 0.2224], ["Ga", 0.3333, 0.6667, 0.2224], ["Ga", 0.3333, 0.1667, 0.2224], ["Ga", 0.5, 0.5, 0.2224], ["Ga", 0.6667, 0.8333, 0.2224], ["Ga", 0.5, 0.0, 0.2224], ["Ga", 0.6667, 0.3333, 0.2224], ["Ga", 0.8333, 0.6667, 0.2224], ["Ga", 0.8333, 0.1667, 0.2224], ["N", 0.1667, 0.6667, 0.2361], ["N", 0.3333, 1.0, 0.2361], ["N", 0.1667, 0.1667, 0.2361], ["N", 0.3333, 0.5, 0.2361], ["N", 0.5, 0.8333, 0.2361], ["N", 0.5, 0.3333, 0.2361], ["N", 0.6667, 0.6667, 0.2361], ["N", 0.8333, 1.0, 0.2361], ["N", 0.6667, 0.1667, 0.2361], ["N", 0.8333, 0.5, 0.2361], ["N", 0.0, 0.8333, 0.2361], ["N", 1.0, 0.3333, 0.2361], ["H", 0.3333, 1.0, 0.2579], ["H", 0.1667, 0.1667, 0.2579], ["H", 0.3333, 0.5, 0.2579], ["H", 0.5, 0.8333, 0.2579], ["H", 0.6667, 0.6667, 0.2579], ["H", 0.6667, 0.1667, 0.2579], ["H", 0.8333, 0.5, 0.2579], ["H", 0.0, 0.8333, 0.2579], ["H", 1.0, 0.3333, 0.2579], ["O", 0.192, 0.7945, 0.7593], ["O", 0.9856, 0.5116, 0.6398], ["Zr", 0.8062, 0.1508, 0.8452], ["O", 0.9978, 0.3043, 0.8357], ["N", 0.6623, 0.747, 0.7969], ["Zr", 0.5222, 0.1925, 0.7107], ["Zr", 0.48, 0.7158, 0.7251], ["O", 0.176, 0.8197, 0.9639], ["O", 0.0141, 0.5842, 0.7351], ["O", 0.5129, 0.8397, 0.6875], ["Zr", 0.5102, 0.9107, 0.8697], ["N", 0.8604, 0.0386, 0.6832], ["O", 0.6556, 0.3349, 0.862], ["O", 0.3251, 0.9977, 0.8232], ["Zr", 0.6721, 0.0257, 0.6696], ["Zr", 0.1153, 0.9361, 0.941], ["Si", 0.489, 0.0965, 0.8162], ["Zr", 0.3529, 0.3293, 0.6735], ["O", 0.1645, 0.3232, 0.9552], ["O", 0.4654, 0.4929, 0.6402], ["N", 0.119, 0.2911, 0.6445], ["O", 0.4899, 0.4712, 0.9608], ["N", 0.8134, 0.7024, 0.9587], ["O", 0.4459, 0.2569, 0.9026], ["O", 0.8793, 0.7549, 0.7086], ["O", 0.0877, 0.8589, 0.854], ["Si", 0.8374, 0.5076, 0.6518], ["N", 0.561, 0.5946, 0.7415], ["Zr", 0.9925, 0.1569, 0.9266], ["O", 0.4774, 0.8327, 0.8236], ["O", 0.5497, 0.0706, 0.7873], ["N", 0.2338, 0.2581, 0.7109], ["Zr", 0.6802, 0.5575, 0.7121], ["O", 0.5678, 0.868, 0.7517], ["Zr", 0.0084, 0.7804, 0.7455], ["O", 0.1146, 0.5402, 0.7841], ["O", 0.3377, 0.9266, 0.8754], ["O", 0.6579, 0.3288, 0.9646], ["O", 0.2169, 0.8803, 0.6404], ["O", 0.1046, 0.9838, 0.7434], ["O", 0.9643, 0.3193, 0.746], ["Zr", 0.2402, 0.1777, 0.7492], ["O", 0.5899, 0.0901, 0.8422], ["Zr", 0.6829, 0.7752, 0.8905], ["Si", 0.9638, 0.1262, 0.6532], ["Si", 0.2848, 0.2094, 0.8924], ["N", 0.655, 0.5134, 0.7915], ["O", 0.9508, 0.2353, 0.8938], ["N", 0.3666, 0.6931, 0.9568], ["O", 0.7286, 0.9725, 0.8667], ["Zr", 0.6812, 0.1897, 0.9421], ["O", 0.0107, 0.5164, 0.9599], ["O", 0.5536, 0.8596, 0.9134], ["Zr", 0.6477, 0.315, 0.7741], ["Zr", 0.4172, 0.6186, 0.8295], ["O", 0.8436, 0.655, 0.6411], ["O", 0.4045, 0.5284, 0.7911], ["O", 0.7061, 0.3737, 0.6377], ["Zr", 0.0975, 0.442, 0.8733], ["O", 0.779, 0.6557, 0.8988], ["O", 0.3455, 0.1616, 0.6414], ["O", 0.6046, 0.1307, 0.9003], ["O", 0.9688, 0.9818, 0.9645], ["Zr", 0.1623, 0.3898, 0.7267], ["Zr", 0.1445, 0.4757, 0.6602], ["Si", 0.8149, 0.8538, 0.9499], ["Zr", 0.9405, 0.6827, 0.8717], ["O", 0.6316, 0.6844, 0.6875], ["N", 0.9839, 0.9919, 0.641], ["N", 0.2739, 0.6041, 0.7367], ["O", 0.545, 0.6027, 0.9156], ["O", 0.3702, 0.0376, 0.687], ["N", 0.209, 0.5486, 0.9095], ["O", 0.4669, 0.4822, 0.8486], ["Zr", 0.3332, 0.4929, 0.93], ["O", 0.8382, 0.1518, 0.6378], ["O", 0.4441, 0.2195, 0.7499], ["O", 0.0783, 0.7733, 0.9128], ["O", 0.152, 0.0961, 0.9122], ["O", 0.9771, 0.5263, 0.873], ["O", 0.6829, 0.223, 0.7397], ["Zr", 0.6227, 0.9198, 0.7918], ["O", 0.2317, 0.5508, 0.8438], ["O", 0.8078, 0.0788, 0.8071], ["O", 0.7488, 0.4697, 0.741], ["N", 0.5273, 0.3635, 0.6932], ["Si", 0.2498, 0.9729, 0.8544], ["N", 0.8463, 0.9316, 0.9178], ["Zr", 0.9976, 0.3399, 0.79], ["O", 0.3169, 0.5051, 0.6849], ["Si", 0.1589, 0.6363, 0.7547], ["O", 0.8329, 0.501, 0.686], ["O", 0.5185, 0.2554, 0.8121], ["O", 0.6642, 0.8412, 0.9631], ["Si", 0.5175, 0.8466, 0.9473], ["O", 0.3073, 0.6444, 0.6381], ["Si", 0.3514, 0.0189, 0.6527], ["Zr", 0.6645, 0.5265, 0.9349], ["O", 0.2686, 0.1272, 0.8627], ["O", 0.263, 0.091, 0.9628], ["O", 0.85, 0.1746, 0.957], ["Si", 0.7802, 0.6875, 0.8038], ["O", 0.4958, 0.0225, 0.6398], ["N", 0.7969, 0.6535, 0.839], ["O", 0.2634, 0.3433, 0.8956], ["O", 0.5091, 0.7259, 0.868], ["Si", 0.5961, 0.2712, 0.8925], ["Zr", 0.1503, 0.6585, 0.9354], ["Zr", 0.6092, 0.4484, 0.8354], ["O", 0.1571, 0.2883, 0.7663], ["Si", 0.5596, 0.5883, 0.7776], ["O", 0.6891, 0.1947, 0.6884], ["Zr", 0.8571, 0.3807, 0.7193], ["Zr", 0.495, 0.6822, 0.6579], ["N", 0.6683, 0.843, 0.641], ["Zr", 0.8397, 0.848, 0.6713], ["O", 0.0297, 0.398, 0.6944], ["O", 0.8154, 0.3348, 0.7954], ["O", 0.707, 0.3801, 0.9155], ["O", 0.9131, 0.755, 0.7825], ["N", 0.5362, 0.0005, 0.9599]]}, "definitions": "The barrier for holes is the channel's valence edge less the insulator's, and that for electrons is the insulator's conduction edge less the channel's. By our own rule, the glass's valence edge passes over one filled level for every 20 anions, which in oxides usually puts it 0.2 to 0.7 eV under the highest, and with nitrogen can put it further. Its conduction edge passes over up to as many empty levels that are spread over fewer than ten atoms.", "run_times": ["r²SCAN and HSE06 on the channel's crystal (4 atoms): 11 s on 16 vCPUs (Intel Xeon).", "melt, quench and vibrations of the glass with PET-MAD, 6 runs (104 atoms): 2,156 to 2,627 s each on 4 vCPUs (AMD EPYC).", "r²SCAN relaxation of the glass in the DFT code, 6 runs (104 atoms): 199 to 451 s each on 16 vCPUs (AMD EPYC, Intel Xeon).", "levels of the glass in the DFT code, once with HSE06 and twice with dielectric-dependent PBE0, 6 runs (104 atoms): 193 to 361 s each on 16 vCPUs (AMD EPYC, Intel Xeon).", "melt and quench of the insulator on the channel with PET-MAD, 10 runs (289 atoms): 654 to 1,839 s each on 16 vCPUs (AMD EPYC, Intel Xeon).", "r²SCAN relaxation of the stack in the DFT code, 10 runs (379 atoms): 376 to 595 s each on 16 vCPUs (AMD EPYC, Intel Xeon)."]}